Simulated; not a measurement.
{"series": "The ions of RuOₙBr2, in the gas", "what_changes": "the number of O ligands, n", "about": "These values are gathered from the members' own records, and the series may have further members that aren't given here. A pair of members is compared in the methods that have both. The methods disagree on it if two put it in opposite orders, each by more than any stated margin, and it's otherwise too close to tell if one is within that margin. Signs are counted likewise. A percentage is null where the mean size is within the margin. Agreement between methods doesn't show that they're right.", "quantities": [{"quantity": "the vertical ionisation energy, in eV", "methods_and_checks": ["Single points in PySCF, in a triple-zeta basis with diffuse functions (quadruple zeta for CCSD(T)), on ωB97X-D3(BJ) structures, with a shared spin–orbit shift and, unless the value is vertical, zero-point energy. A member may never have been made. The check that follows covers only the members that are marked as within it. On 24 measured vertical ionisation energies of transition metals' compounds (d⁰ and d¹⁰ halides and oxides, metallocenes and two carbonyls), ωB97M-V is off by a mean of 0.22 eV (2.3%), which passes the limit of 5% that was set beforehand, as do its trends."], "members": [{"member": "RuBr2", "ωB97M-V": 9.9, "PBE0-D3(BJ)": 9.49, "r²SCAN-D4": 9.27, "B2GP-PLYP-D3(BJ)": 9.5, "CCSD(T)": 9.58}, {"member": "RuOBr2", "note": "The methods disagree on the spin of RuOBr2: the triplet is lower in r²SCAN-D4, by up to 0.03 eV. The relaxed RuOBr2 is taken as the singlet in every method. In the reference determinant of B2GP-PLYP-D3(BJ), RuOBr2⁺ at the neutral's structure is a mixture of spins (⟨S²⟩ is 0.97, against 0.75 for a pure doublet), which makes B2GP-PLYP-D3(BJ) less sure. Its own record has more doubts.", "ωB97M-V": 9.68, "PBE0-D3(BJ)": 9.4, "r²SCAN-D4": 9.08, "B2GP-PLYP-D3(BJ)": 9.48, "CCSD(T)": 9.37}, {"member": "RuO2Br2", "note": "ωB97M-V is 0.42 eV from CCSD(T) for this value, so the main value is unsure. In the reference determinant of B2GP-PLYP-D3(BJ), RuO2Br2⁺ at the neutral's structure is a mixture of spins (⟨S²⟩ is 1.45, against 0.75 for a pure doublet), which makes B2GP-PLYP-D3(BJ) less sure.", "ωB97M-V": 10.31, "PBE0-D3(BJ)": 9.92, "r²SCAN-D4": 9.53, "B2GP-PLYP-D3(BJ)": 10.83, "CCSD(T)": 9.88}], "agreement": {"margin": 0.05, "all methods": {"on_each_member's_sign": {"agree": 3, "disagree": 0}, "on_each_pair's_order": {"agree": 2, "disagree": 0, "too_close_to_tell": 1}}, "PBE0-D3(BJ) against ωB97M-V": {"on_each_member's_sign": {"agree": 3, "disagree": 0}, "on_each_pair's_order": {"agree": 3, "disagree": 0}, "mean_difference": -0.36, "mean_absolute_difference_as_percent_of_the_mean_size": 3.6, "mean_absolute_difference_in_changes_between_members_as_percent_of_their_mean_size": 20.6}, "r²SCAN-D4 against ωB97M-V": {"on_each_member's_sign": {"agree": 3, "disagree": 0}, "on_each_pair's_order": {"agree": 3, "disagree": 0}, "mean_difference": -0.67, "mean_absolute_difference_as_percent_of_the_mean_size": 6.7, "mean_absolute_difference_in_changes_between_members_as_percent_of_their_mean_size": 28.6}, "B2GP-PLYP-D3(BJ) against ωB97M-V": {"on_each_member's_sign": {"agree": 3, "disagree": 0}, "on_each_pair's_order": {"agree": 2, "disagree": 0, "too_close_to_tell": 1}, "mean_difference": -0.0267, "mean_absolute_difference_as_percent_of_the_mean_size": 3.7, "mean_absolute_difference_in_changes_between_members_as_percent_of_their_mean_size": 146.0}, "CCSD(T) against ωB97M-V": {"on_each_member's_sign": {"agree": 3, "disagree": 0}, "on_each_pair's_order": {"agree": 3, "disagree": 0}, "mean_difference": -0.353, "mean_absolute_difference_as_percent_of_the_mean_size": 3.5, "mean_absolute_difference_in_changes_between_members_as_percent_of_their_mean_size": 19.0}}}, {"quantity": "the adiabatic ionisation energy, in eV", "methods_and_checks": ["Single points in PySCF, in a triple-zeta basis with diffuse functions (quadruple zeta for CCSD(T)), on ωB97X-D3(BJ) structures, with a shared spin–orbit shift and, unless the value is vertical, zero-point energy. A member may never have been made. Each ion has the lowest form that any start reached. Other isomers weren't searched for, and may lie lower. The check that follows covers only the members that are marked as within it. On 23 measured adiabatic ionisation energies of transition metals' compounds (small oxides, carbonyls, Cp compounds and three monofluorides), ωB97M-V is off by a mean of 0.22 eV (2.9%), which passes the limit of 5% that was set beforehand, as do its trends."], "members": [{"member": "RuBr2", "note": "The methods disagree on the spin of RuBr2⁺: the sextet is lower in r²SCAN-D4, by up to 0.02 eV. The relaxed RuBr2⁺ is taken as the quartet in every method.", "ωB97M-V": 9.41, "PBE0-D3(BJ)": 9.25, "r²SCAN-D4": 9.03, "B2GP-PLYP-D3(BJ)": 9.21, "CCSD(T)": 9.34}, {"member": "RuOBr2", "note": "The methods disagree on the spin of RuOBr2: the triplet is lower in r²SCAN-D4, by up to 0.03 eV. The relaxed RuOBr2 is taken as the singlet in every method. In the reference determinant of CCSD(T), RuOBr2 is a mixture of spins (⟨S²⟩ is 0.43, against 0.00 for a pure singlet), which makes CCSD(T) less sure. Its own record has more doubts.", "ωB97M-V": 9.62, "PBE0-D3(BJ)": 9.34, "r²SCAN-D4": 9.07, "B2GP-PLYP-D3(BJ)": 9.4, "CCSD(T)": 9.36}, {"member": "RuO2Br2", "note": "The methods disagree on the form of RuO2Br2⁺: another is lower in B2GP-PLYP-D3(BJ), by up to 0.40 eV. In the reference determinant of B2GP-PLYP-D3(BJ), RuO2Br2⁺ is a mixture of spins (⟨S²⟩ is 1.36, against 0.75 for a pure doublet), which makes B2GP-PLYP-D3(BJ) less sure.", "ωB97M-V": 10.12, "PBE0-D3(BJ)": 9.74, "r²SCAN-D4": 9.39, "B2GP-PLYP-D3(BJ)": 10.57, "CCSD(T)": 9.81}], "agreement": {"margin": 0.05, "all methods": {"on_each_member's_sign": {"agree": 3, "disagree": 0}, "on_each_pair's_order": {"agree": 2, "disagree": 0, "too_close_to_tell": 1}}, "PBE0-D3(BJ) against ωB97M-V": {"on_each_member's_sign": {"agree": 3, "disagree": 0}, "on_each_pair's_order": {"agree": 3, "disagree": 0}, "mean_difference": -0.273, "mean_absolute_difference_as_percent_of_the_mean_size": 2.8, "mean_absolute_difference_in_changes_between_members_as_percent_of_their_mean_size": 31.0}, "r²SCAN-D4 against ωB97M-V": {"on_each_member's_sign": {"agree": 3, "disagree": 0}, "on_each_pair's_order": {"agree": 2, "disagree": 0, "too_close_to_tell": 1}, "mean_difference": -0.553, "mean_absolute_difference_as_percent_of_the_mean_size": 5.7, "mean_absolute_difference_in_changes_between_members_as_percent_of_their_mean_size": 49.3}, "B2GP-PLYP-D3(BJ) against ωB97M-V": {"on_each_member's_sign": {"agree": 3, "disagree": 0}, "on_each_pair's_order": {"agree": 3, "disagree": 0}, "mean_difference": 0.01, "mean_absolute_difference_as_percent_of_the_mean_size": 3.0, "mean_absolute_difference_in_changes_between_members_as_percent_of_their_mean_size": 94.4}, "CCSD(T) against ωB97M-V": {"on_each_member's_sign": {"agree": 3, "disagree": 0}, "on_each_pair's_order": {"agree": 2, "disagree": 0, "too_close_to_tell": 1}, "mean_difference": -0.213, "mean_absolute_difference_as_percent_of_the_mean_size": 2.2, "mean_absolute_difference_in_changes_between_members_as_percent_of_their_mean_size": 33.8}}}, {"quantity": "the adiabatic electron affinity, in eV", "methods_and_checks": ["Single points in PySCF, in a triple-zeta basis with diffuse functions (quadruple zeta for CCSD(T)), on ωB97X-D3(BJ) structures, with a shared spin–orbit shift and, unless the value is vertical, zero-point energy. A member may never have been made. Each ion has the lowest form that any start reached. Other isomers weren't searched for, and may lie lower. The check that follows covers only the members that are marked as within it. On 36 measured adiabatic electron affinities of transition metals' compounds (mostly oxides and carbonyls, with only two halides), ωB97M-V is off by a mean of 0.20 eV (9.8%), which passes the limit of 12% that was set beforehand, as do its trends."], "members": [{"member": "RuBr2", "ωB97M-V": 2.9, "PBE0-D3(BJ)": 2.61, "r²SCAN-D4": 2.58, "B2GP-PLYP-D3(BJ)": 2.8, "CCSD(T)": 2.8}, {"member": "RuOBr2", "note": "The methods disagree on the spin of RuOBr2: the triplet is lower in r²SCAN-D4, by up to 0.03 eV. The relaxed RuOBr2 is taken as the singlet in every method. In the reference determinant of CCSD(T), RuOBr2 is a mixture of spins (⟨S²⟩ is 0.43, against 0.00 for a pure singlet), which makes CCSD(T) less sure.", "ωB97M-V": 3.18, "PBE0-D3(BJ)": 3.0, "r²SCAN-D4": 2.81, "B2GP-PLYP-D3(BJ)": 2.79, "CCSD(T)": 3.03}, {"member": "RuO2Br2", "ωB97M-V": 3.6, "PBE0-D3(BJ)": 3.44, "r²SCAN-D4": 3.26, "B2GP-PLYP-D3(BJ)": 2.89, "CCSD(T)": 3.28}], "agreement": {"margin": 0.05, "all methods": {"on_each_member's_sign": {"agree": 3, "disagree": 0}, "on_each_pair's_order": {"agree": 2, "disagree": 0, "too_close_to_tell": 1}}, "PBE0-D3(BJ) against ωB97M-V": {"on_each_member's_sign": {"agree": 3, "disagree": 0}, "on_each_pair's_order": {"agree": 3, "disagree": 0}, "mean_difference": -0.21, "mean_absolute_difference_as_percent_of_the_mean_size": 6.5, "mean_absolute_difference_in_changes_between_members_as_percent_of_their_mean_size": 18.6}, "r²SCAN-D4 against ωB97M-V": {"on_each_member's_sign": {"agree": 3, "disagree": 0}, "on_each_pair's_order": {"agree": 3, "disagree": 0}, "mean_difference": -0.343, "mean_absolute_difference_as_percent_of_the_mean_size": 10.6, "mean_absolute_difference_in_changes_between_members_as_percent_of_their_mean_size": 7.1}, "B2GP-PLYP-D3(BJ) against ωB97M-V": {"on_each_member's_sign": {"agree": 3, "disagree": 0}, "on_each_pair's_order": {"agree": 2, "disagree": 0, "too_close_to_tell": 1}, "mean_difference": -0.4, "mean_absolute_difference_as_percent_of_the_mean_size": 12.4, "mean_absolute_difference_in_changes_between_members_as_percent_of_their_mean_size": 87.1}, "CCSD(T) against ωB97M-V": {"on_each_member's_sign": {"agree": 3, "disagree": 0}, "on_each_pair's_order": {"agree": 3, "disagree": 0}, "mean_difference": -0.19, "mean_absolute_difference_as_percent_of_the_mean_size": 5.9, "mean_absolute_difference_in_changes_between_members_as_percent_of_their_mean_size": 31.4}}}, {"quantity": "the peak of the total cross section for ionisation by electrons, in Å²", "methods_and_checks": ["The binary-encounter-Bethe (BEB) model, on PySCF's Hartree–Fock orbitals with its threshold moved to DFT's ionisation energy, or on G₀W₀'s levels from ωB97X-D3(BJ). Both have core potentials beyond Ne. On 1 measured peak cross section of a transition metal's compound, BEB on Hartree–Fock's levels is off by 0.30 Å² (2.0%), but that is too few to judge."], "members": [{"member": "RuBr2", "BEB on Hartree–Fock's levels": 12.4, "BEB on G₀W₀'s levels": 14.2}, {"member": "RuOBr2", "note": "The methods disagree on the spin of RuOBr2: the triplet is lower in r²SCAN-D4, by up to 0.03 eV. The relaxed RuOBr2 is taken as the singlet in every method. In the reference determinant of CCSD(T), RuOBr2 is a mixture of spins (⟨S²⟩ is 0.43, against 0.00 for a pure singlet), which makes CCSD(T) less sure.", "BEB on Hartree–Fock's levels": 12.7, "BEB on G₀W₀'s levels": 14.9}, {"member": "RuO2Br2", "BEB on Hartree–Fock's levels": 13.3, "BEB on G₀W₀'s levels": 15.6}], "agreement": {"BEB on G₀W₀'s levels against BEB on Hartree–Fock's levels": {"on_each_member's_sign": {"agree": 3, "disagree": 0}, "on_each_pair's_order": {"agree": 3, "disagree": 0}, "mean_difference": 2.1, "mean_absolute_difference_as_percent_of_the_mean_size": 16.4, "mean_absolute_difference_in_changes_between_members_as_percent_of_their_mean_size": 55.6}}}, {"quantity": "the mean static electronic polarisability, in Å³", "methods_and_checks": ["ωB97M-V without its VV10 term, in PySCF, with all electrons in x2c-TZVPPall and diffuse functions. The polarisability is the electronic part alone, from the dipole in small static fields. The check that follows covers only the members that are marked as within it. On 16 measured polarisabilities (of hydrides, halides, three metallocenes and OsO4), ωB97M-V is off by a mean of 0.31 Å³ (3.6%), which passes the limit of 6% that was set beforehand, as do its trends."], "members": [{"member": "RuBr2", "ωB97M-V": 12.6}, {"member": "RuOBr2", "note": "The methods disagree on the spin of RuOBr2: the triplet is lower in r²SCAN-D4, by up to 0.03 eV. The relaxed RuOBr2 is taken as the singlet in every method. In the reference determinant of CCSD(T), RuOBr2 is a mixture of spins (⟨S²⟩ is 0.43, against 0.00 for a pure singlet), which makes CCSD(T) less sure.", "ωB97M-V": 12.9}, {"member": "RuO2Br2", "ωB97M-V": 12.9}]}]}